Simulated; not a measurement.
{"formula": "Li3NbO4", "space_group": "Pmn2_1", "property": "lattice thermal conductivity", "of": {"temperature_K": 300}, "method": {"name": "the phonons' Boltzmann equation with three-phonon, four-phonon and isotope scattering, and wave-like tunnelling between branches, on forces from r²SCAN", "program": "The DFT code, phono3py 4.13 and FourPhonon 1.3, with our own scripts for the force constants", "known_error": "In our test of r²SCAN near 300 K on 44 crystals that are bonded in three dimensions, it lay typically 13% above single crystals' measured values and 50% above polycrystals', and one in ten was off by a factor of 2."}, "notes": ["The conductivity is a mean over directions, for the perfect lattice as it is at 0 K, whether or not that survives to this temperature.", "The force constants were fitted to the forces in 86 randomly displaced supercells, with Born charges found by perturbation theory with r²SCAN.", "The strongest bonds set the cubic forces' share, which says little of a loosely held atom.", "The carriers' medians are weighted by the heat that each mode carries, and that of the free path needn't be the product of the other two. These medians follow whichever modes still carry the heat, so more scattering can raise them.", "Branches are counted from the lowest at each wavevector.", "The phonons' mesh has 441 wavevectors, and a listed mode's share of the heat is that of all its equivalent wavevectors together. The modes nearest Γ also stand for the longer waves that the mesh misses, so their shares, and those of the lowest frequencies, depend on the mesh.", "Tunnelling between branches is in the conductivity, and is left out of the shares of the heat and of the medians.", "The crystal is taken as perfectly ordered, and any mixing of its elements on one kind of site, as in a solid solution, would usually lower the conductivity, and greatly if their masses differ widely.", "An element's sites are numbered in the order in which the structure lists them.", "Wavevectors q are in the reciprocal axes of the conventional cell.", "The remaining notes are on the crystal's structure and ground state.", "In a wide-gap oxide of Ti, V, Nb, Ta, Mo or W, the gap in r²SCAN is typically 0 to 15% below the measured edge of absorption, by our tests."], "structure": {"cell": {"a": 6.506, "b": 5.604, "c": 4.895}, "sites": [["Li", "2a", 0, 0.1857, 0], ["Li", "4b", 0.2459, 0.3394, 0.4987], ["Nb", "2a", 0, 0.8365, 0.5058], ["O", "2a", 0, 0.1538, 0.3986], ["O", "2a", 0, 0.8344, 0.8854], ["O", "4b", 0.2355, 0.6757, 0.3977]], "relaxed_in": "r²SCAN", "starting_structure": "a calculated one from the Open Quantum Materials Database"}, "values": {"conductivity_W_per_m_K": 13, "conductivity_by_axis_W_per_m_K": {"a": 12, "b": 10, "c": 15}, "isotopically_pure_conductivity_W_per_m_K": 13, "conductivity_in_100_nm_grains_W_per_m_K": 8.0, "conductivity_by_axis_within_one_100_nm_grain_W_per_m_K": {"a": 7.7, "b": 5.9, "c": 10}, "frequency_below_which_heat_is_carried_in_100_nm_grains_cm-1": {"50%": 93, "90%": 281}, "percent_of_heat_by_the_lowest_three_branches_in_100_nm_grains": 59, "lattice_thermal_diffusivity_mm2_per_s": 4.7, "isochoric_heat_capacity_MJ_per_m3_K": 2.69, "heat_carriers": {"median_free_path_nm": 52, "median_speed_km_per_s": 3.2, "median_lifetime_ps": 16, "percent_of_heat_capacity_that_carries_half_the_heat": 1.3}, "frequency_below_which_heat_is_carried_cm-1": {"50%": 72, "90%": 258}, "percent_of_heat_by_frequency_cm-1": {"0 to 50": 30, "50 to 100": 41, "100 to 150": 10, "150 to 200": 2, "200 to 250": 7, "250 to 300": 6, "over 300": 4}, "percent_of_heat_by_branch": {"1": 25, "2": 28, "3": 20, "4": 4, "5": 2, "6": 1, "7 to 48": 20}, "modes_that_carry_the_most_heat": [{"branch": 1, "at": "q = (0, 0, 1/9)", "equivalent_wavevectors": 2, "frequency_cm-1": 26, "speed_km_per_s": 3.4, "lifetime_ps": 150, "percent_of_heat": 2.6}, {"branch": 2, "at": "q = (0, 0, 1/9)", "equivalent_wavevectors": 2, "frequency_cm-1": 27, "speed_km_per_s": 3.6, "lifetime_ps": 130, "percent_of_heat": 2.5}, {"branch": 2, "at": "q = (1/7, 0, 1/9)", "equivalent_wavevectors": 4, "frequency_cm-1": 35, "speed_km_per_s": 3.3, "lifetime_ps": 69, "percent_of_heat": 2.0}, {"branch": 2, "at": "q = (1/7, 0, 0)", "equivalent_wavevectors": 2, "frequency_cm-1": 27, "speed_km_per_s": 3.7, "lifetime_ps": 97, "percent_of_heat": 1.9}, {"branch": 1, "at": "q = (1/7, 0, 0)", "equivalent_wavevectors": 2, "frequency_cm-1": 23, "speed_km_per_s": 3.2, "lifetime_ps": 130, "percent_of_heat": 1.9}, {"branch": 3, "at": "q = (1/7, 1/7, 1/9)", "equivalent_wavevectors": 8, "frequency_cm-1": 78, "speed_km_per_s": 5.2, "lifetime_ps": 14, "percent_of_heat": 1.9}, {"branch": 3, "at": "q = (1/7, 0, 1/9)", "equivalent_wavevectors": 4, "frequency_cm-1": 61, "speed_km_per_s": 5.6, "lifetime_ps": 21, "percent_of_heat": 1.7}, {"branch": 2, "at": "q = (1/7, 1/7, 1/9)", "equivalent_wavevectors": 8, "frequency_cm-1": 45, "speed_km_per_s": 3.3, "lifetime_ps": 31, "percent_of_heat": 1.7}], "heat_capacity_weighted_anharmonic_linewidth_percent_of_frequency": 1.5, "cubic_forces_at_classical_thermal_displacements_percent_of_harmonic": 17, "four_phonon_percent_of_heat_carrying_phonons_scattering": 5, "tunnelling_percent_of_conductivity": 3}, "ground_state": {"method": "r²SCAN", "program": "dft", "energy_above_hull_meV_per_atom": 21, "magnetic_order": "none"}, "notes_on_the_results": {"notes": ["The conductivity would be 6% higher without four-phonon scattering, and 2% lower in the relaxation-time approximation.", "Our own correction for the longest sound waves, which phono3py's mesh samples poorly, gives 13% of the conductivity.", "The grains' walls are taken to scatter every phonon. The conductivity in grains includes 0.36 W/(m K) of tunnelling, which was calculated again with the walls' scattering added to the modes' widths. The values by axis within one grain include tunnelling.", "By the fitted force constants, the lowest optical mode at Γ is 116 cm⁻¹, moving the atoms mostly along a, with 66% of its kinetic energy on Nb and 29% on O (24% on O3); and the lowest mode of the waves that double the cell, at q = (0, 1/2, 0), is 76 cm⁻¹, moving the atoms mostly along a, with 58% of its kinetic energy on Nb and 34% on O (18% on O3). A mode can be low because its atoms are heavy, so these shares needn't show which atom is held most loosely.", "A separate calculation of its harmonic spectrum, by frozen waves, found no imaginary mode at its own wavevectors.", "The remaining notes are on the crystal's structure and ground state.", "The crystal lies 21 meV per atom above another structure of this formula, a measured one (COD 2009724) in space group I-43m."]}, "run_times": {"this_property": ["Drawing of randomly displaced supercells: 2 s on 4 vCPUs (AMD EPYC).", "r²SCAN single point, 24 runs: from 11 s to 19 s (both of those: 48 atoms, 2×2×2 k-mesh) on 4 vCPUs (AMD EPYC), summing to 6.0 min.", "r²SCAN single point, 66 runs: from 6 s (80 atoms, 4 k-points) to 15 s (80 atoms, 2×2×2 k-mesh) on 16 vCPUs (AMD EPYC), summing to 11 min.", "r²SCAN DFPT permittivity and Born charges with their ground state (16 atoms, 48 k-points, further k-points of its own for the field's response): 10 s on 16 vCPUs (AMD EPYC).", "phono3py and FourPhonon, phonon Boltzmann transport with three-phonon scattering and randomly sampled four-phonon processes, after a fit of force constants to given forces (16 atoms, 441 three-phonon q-points): 3.4 min on 16 vCPUs (Intel Xeon).", "Together these used 4.3 vCPU-hours."]}}